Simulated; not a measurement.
{"formula": "CsCaICl2", "space_group": "P4/mmm", "property": "relaxed structure and formation energy", "method": {"name": "r²SCAN+rVV10", "program": "dft"}, "notes": ["A learned potential took the relaxation's first steps, and DFT finished it. No distortion of lower symmetry was looked for, except any that an order of spins or orbitals brings, so the crystal may be unstable against one.", "The values with spin–orbit coupling rest on a further run, with no atom moved. All the others leave it out.", "The hull is built from a list of measured and predicted phases of these elements, in the same method. Most of those were relaxed by a learned potential and then loosely by DFT, which in a few left the potential's cell as it was.", "The formation energy is relative to bcc Cs, fcc Ca, solid I₂ and Cl₂ molecules.", "Our list of phases has no other structure of this formula, so none was compared.", "The gap of a halide in r²SCAN+rVV10 is typically 25 to 35% too narrow, by our tests.", "With spin–orbit coupling a gap in r²SCAN+rVV10 is usually too narrow, so it needn't be nearer the real one than the gap without."], "structure": {"cell": {"a": 5.407, "c": 6.138}, "sites": [["Cs", "1a", 0, 0, 0], ["Ca", "1d", 0.5, 0.5, 0.5], ["I", "1c", 0.5, 0.5, 0], ["Cl", "2e", 0, 0.5, 0.5]], "relaxed_in": "r²SCAN+rVV10", "before_relaxation": {"source": "a calculated one from the Alexandria database", "space_group": "P4/mmm", "cell": {"a": 5.489, "c": 6.287}, "sites": [["Cs", "1a", 0, 0, 0], ["Ca", "1d", 0.5, 0.5, 0.5], ["I", "1c", 0.5, 0.5, 0], ["Cl", "2e", 0, 0.5, 0.5]]}}, "values": {"formation_energy_eV_per_atom": -2.379, "energy_above_hull_meV_per_atom": 43, "cohesive_energy_eV_per_atom": 3.79, "band_gap_eV": 5.14, "gap_is_direct": false, "least_direct_gap_eV": 5.32, "density_g_per_cm3": 3.43, "volume_Å3_per_atom": 35.89, "magnetic_order": "none", "formation_energy_with_spin_orbit_eV_per_atom": -2.374, "band_gap_with_spin_orbit_eV": 4.92, "least_direct_gap_with_spin_orbit_eV": 5.01, "dimensions_of_bonding": 3, "is_polar": false, "nearest_neighbours_Å": {"Ca–Cl": 2.7, "Ca–I": 3.07, "Cs–I": 3.82}, "neighbours": {"Cs": "4 I at 3.82 Å and 8 Cl at 4.09 Å [CsI₄Cl₈ cuboctahedron]", "Ca": "4 Cl at 2.70 Å and 2 I at 3.07 Å [CaCl₄I₂ octahedron]", "I": "2 Ca at 3.07 Å (180° apart) and 4 Cs at 3.82 Å", "Cl": "2 Ca at 2.70 Å (180° apart) and 4 Cs at 4.09 Å"}, "lowest_mixture_of_other_formulas": [{"formula": "Cs2CaI2Cl2", "space_group": "I4/mmm", "share_of_atoms": 0.7, "formation_energy_eV_per_atom": -2.257, "structure_is_from": "Alexandria"}, {"formula": "CaCl2", "space_group": "Pbca", "share_of_atoms": 0.3, "formation_energy_eV_per_atom": -2.808, "structure_is_by_analogy": true}], "energy_above_that_mixture_meV_per_atom": 43}, "notes_on_the_results": {"notes": ["Through its 2 I and 4 Cl, Ca shares corners with 6 Ca (Ca–Cl/I–Ca 180°). That count leaves out Cs.", "The CaCl₂ in the mixture lies 10 meV per atom below a measured form, which is in space group Pnnm (COD 1011280).", "No moments survive from a start with parallel spins.", "The band gap is indirect, from A to Γ. The least direct gap lies at Γ."], "on_the_method": {"known_error": "On compounds with a large volume per atom in our tests, it missed measured formation enthalpies by 0.06 eV per atom and volumes by 1.7% on average. Its competing phases and elements may have used any of our builds. Put on one zero, their energies agreed within 0.13 meV per atom in nine of ten, but about one magnetic run in fifty ended in another state."}}, "run_times": {"relaxation_and_ground_state": ["The learned potential PET-MAD, first guess at the structure, which DFT may not use (5 atoms): 11 s on 4 vCPUs (Intel Xeon).", "r²SCAN+rVV10 single point, 2 runs (5 atoms): 7 s (36 k-points) and 9 s (54 k-points, spin-polarised) on 4 vCPUs (Intel Xeon).", "r²SCAN+rVV10 relaxation, 2 runs (5 atoms): 13 s (54 k-points, 5 steps) and 13 s (200 k-points, 2 steps) on 4 vCPUs (Intel Xeon).", "r²SCAN+rVV10 single point with band energies, 2 runs (5 atoms, 54 k-points): 7 s (bands at 6 k-points) and 10 s (bands at 43 k-points) on 4 vCPUs (Intel Xeon).", "r²SCAN+rVV10+SOC single point with band energies (5 atoms, 36 k-points, bands at 11 k-points): 14 s on 4 vCPUs (Intel Xeon).", "r²SCAN+rVV10+SOC single point with band energies (5 atoms, 36 k-points, with a search for the band edges over many further k-points): 10 s on 16 vCPUs (Intel Xeon).", "Together these used 8.3 vCPU-minutes."]}}